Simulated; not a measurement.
{"material": "Ca(111) on B-ended ScB₂(11−21) (aluminium diboride structure)", "family": "metal films on borides", "design": {"metal": "Ca(111)", "substrate": "ScB2(11-21):B"}, "interface": "Ca(111) on B-ended ScB₂(11−21) (aluminium diboride structure)", "metal_structure": "fcc", "model": "A clean film on a clean face, at 0 K. It is strained to a common cell with at least six of its atoms to a layer, and never to a smaller one or a multiple of that, even where the two lattices match, so it usually meets the face at many different sites. The work of adhesion is the work to part them, or twice the metal's surface energy if that is less. The contact angle follows from it by the Young–Dupré equation.", "method": "r²SCAN+rVV10 with PAW at 450 eV, in the DFT code. The learned potential PET-MAD searched for the face's reconstruction and the film's placing, and DFT relaxed the lowest that it found, with the ceramic's lower half held and the film's outer layers rigid. There is no dipole correction. Each material's crystal and surface energy, and an insulator's band edges, were calculated once beforehand, and aren't among this design's timed runs.", "check_against_measurements": {"summary": "The work of adhesion was compared with published wetting, mostly read at second hand (Samsonov 1973, Passerone 2006 and 2007, and others). Nearly all is of liquid drops, whose works were divided by 0.78, the median ratio of the liquids' measured tensions to the calculated surface energies. On 18 pairs, changes were 1.21 J/m² off, against 1.36 for predicting none. All 18 were calculated to wet fully, though 13 were measured at over 90°, perhaps on oxidised faces. Each value is then twice the metal's surface energy, whatever the substrate. With one disputed pair, Cu on TiB₂, the method is no better than predicting no change. The height is unchecked. Those pairs are all on TiB₂, ZrB₂ and HfB₂, so the other borides are unchecked, as are films of Sb, Bi and compounds.", "properties": {"work of adhesion": {"bar": "missed, with an error in a change of 1.21 J/m² where at most 0.45 was allowed, and 55% of signs right where 80% were needed", "least_change_taken_as_resolved": "1.3 J/m²"}}}, "warnings": ["This face's ending names its highest atoms, or an ionic crystal's highest cation, which needn't make up its whole outer plane."], "caution": "Some of these results are doubtful; see the notes after them.", "work_of_adhesion_J_per_m2": 1.12, "work_to_part_J_per_m2": 2.7, "work_to_part_before_sides_relax_J_per_m2": 3.71, "work_to_part_by_PET_MAD_J_per_m2": 2.46, "given_back_as_sides_relax_J_per_m2": {"film": 0.69, "ceramic": 0.32}, "contact_angle_degrees": 0, "metal_surface_energy_J_per_m2": 0.56, "ceramic_surface_energy_mean_of_both_faces_J_per_m2": 3.21, "first_layer_above_highest_ceramic_atom_angstrom": 1.68, "first_layer_to_nearest_ceramic_atom": {"Ca–B": {"least_angstrom": 2.52, "mean_angstrom": 2.66, "film_atoms": 8, "film_atoms_near_the_least": 8, "near_means_within_angstrom": 0.35}, "Ca–Sc": {"least_angstrom": 3.19, "mean_angstrom": 3.32, "film_atoms": 8, "film_atoms_near_the_least": 6, "near_means_within_angstrom": 0.35}}, "in_the_top_angstrom_of_a_cell_of_the_bare_face": "2 B and 1 Sc", "area_angstrom2": 104.7, "film_principal_strains": [0.0003, -0.0181], "angle_as_laid_between_film_shortest_in_plane_bond_and_face_shortest_repeat_degrees": 25.2, "k_mesh": [4, 2, 1], "crystals": ["ScB₂ is indexed in P6/mmm, with a = 3.139 Å, c = 3.518 Å, as DFT relaxed it. It started from the Crystallography Open Database's entry 1510831, which PET-MAD relaxed first."], "structure_relaxed_by_PET_MAD": {"cell_angstrom": [[-6.294, 4.443, 0.0], [-10.986, -8.885, 0.0], [0.0, 0.0, 30.555]], "elements": ["B", "B", "B", "B", "B", "B", "B", "B", "B", "B", "Sc", "Sc", "Sc", "Sc", "Sc", "B", "B", "B", "B", "B", "B", "B", "B", "B", "B", "Sc", "Sc", "Sc", "Sc", "Sc", "B", "B", "B", "B", "B", "B", "B", "B", "B", "B", "Sc", "Sc", "Sc", "Sc", "Sc", "B", "B", "B", "B", "B", "B", "B", "B", "B", "B", "Sc", "Sc", "Sc", "Sc", "Sc", "B", "B", "B", "B", "B", "B", "B", "B", "B", "B", "Sc", "Sc", "Sc", "Sc", "Sc", "B", "B", "B", "B", "B", "B", "B", "B", "B", "B", "Sc", "Sc", "Sc", "Sc", "Sc", "Ca", "Ca", "Ca", "Ca", "Ca", "Ca", "Ca", "Ca", "Ca", "Ca", "Ca", "Ca", "Ca", "Ca", "Ca", "Ca", "Ca", "Ca", "Ca", "Ca", "Ca", "Ca", "Ca", "Ca", "Ca", "Ca", "Ca", "Ca", "Ca", "Ca", "Ca", "Ca"], "positions_angstrom": [[-9.081, -4.64, 13.287], [-10.613, -0.185, 13.294], [-5.94, -0.13, 13.299], [-1.243, -0.08, 13.148], [-13.805, -4.59, 13.154], [-11.263, -7.669, 13.159], [-12.896, -3.25, 13.162], [-8.13, -3.254, 13.307], [-9.648, 1.183, 13.292], [-4.957, 1.232, 13.281], [-11.458, -5.214, 12.651], [-6.764, -5.224, 12.683], [-8.314, -0.783, 12.683], [-3.62, -0.754, 12.687], [-5.198, 3.665, 12.637], [-10.157, -7.225, 11.936], [-11.76, -2.784, 11.95], [-7.056, -2.789, 11.988], [-8.625, 1.664, 11.97], [-3.914, 1.658, 11.951], [-9.14, -5.758, 11.955], [-10.72, -1.317, 11.974], [-6.008, -1.303, 11.986], [-7.59, 3.132, 11.946], [-13.851, -5.778, 11.933], [-14.152, -3.323, 11.142], [-9.419, -3.335, 11.215], [-4.705, -3.333, 11.222], [-6.287, 1.112, 11.21], [-1.584, 1.127, 11.141], [-8.097, -5.367, 10.504], [-9.676, -0.932, 10.515], [-4.966, -0.93, 10.511], [-6.545, 3.514, 10.491], [-12.812, -5.37, 10.486], [-16.489, -3.898, 10.487], [-11.772, -3.897, 10.495], [-7.057, -3.896, 10.513], [-8.635, 0.544, 10.514], [-3.929, 0.542, 10.504], [-10.46, -5.921, 9.776], [-12.04, -1.478, 9.784], [-7.327, -1.482, 9.789], [-2.616, -1.484, 9.783], [-4.194, 2.958, 9.775], [-15.457, -3.511, 9.064], [-10.742, -3.511, 9.064], [-6.027, -3.511, 9.064], [-7.607, 0.932, 9.064], [-2.892, 0.932, 9.064], [-8.118, -6.473, 9.064], [-9.697, -2.03, 9.064], [-4.982, -2.03, 9.064], [-6.562, 2.413, 9.064], [-12.833, -6.473, 9.064], [-13.082, -4.078, 8.363], [-8.367, -4.078, 8.363], [-9.946, 0.364, 8.363], [-5.231, 0.364, 8.363], [-0.516, 0.364, 8.363], [-11.78, -6.103, 7.606], [-13.36, -1.66, 7.606], [-8.645, -1.66, 7.606], [-3.93, -1.66, 7.606], [-5.509, 2.782, 7.606], [-10.738, -4.626, 7.607], [-6.024, -4.626, 7.607], [-7.603, -0.183, 7.607], [-2.888, -0.183, 7.607], [-15.453, -4.625, 7.607], [-9.423, -6.66, 6.86], [-11.003, -2.218, 6.86], [-6.288, -2.218, 6.86], [-7.867, 2.225, 6.86], [-3.152, 2.225, 6.86], [-14.334, -4.232, 6.289], [-9.619, -4.232, 6.289], [-11.198, 0.211, 6.289], [-6.483, 0.211, 6.289], [-1.768, 0.211, 6.289], [-13.356, -2.847, 6.289], [-8.641, -2.847, 6.289], [-3.926, -2.847, 6.289], [-5.505, 1.596, 6.289], [-11.776, -7.289, 6.289], [-11.995, -4.845, 5.5], [-7.28, -4.845, 5.5], [-8.86, -0.402, 5.5], [-4.145, -0.402, 5.5], [-5.724, 4.04, 5.5], [-15.473, 4.294, 15.739], [-12.01, 1.829, 14.443], [-17.098, 1.787, 14.476], [-14.493, 0.099, 15.781], [-15.284, -2.834, 14.482], [-19.757, -2.435, 14.463], [-7.397, 2.242, 14.478], [-11.384, 4.785, 15.786], [-13.831, 5.557, 18.778], [-10.746, 3.091, 18.793], [-11.438, -0.606, 18.579], [-14.429, 1.856, 18.786], [-14.827, -2.278, 18.734], [-17.853, -0.032, 18.359], [-18.336, -3.964, 18.108], [-21.402, -1.657, 18.511], [-6.41, 2.891, 21.851], [-9.557, 5.112, 21.851], [-9.943, 1.225, 21.851], [-13.09, 3.447, 21.851], [-13.476, -0.441, 21.851], [-16.623, 1.781, 21.851], [-17.01, -2.107, 21.851], [-20.157, 0.115, 21.851], [-15.317, 3.632, 25.055], [-12.17, 1.41, 25.055], [-18.85, 1.966, 25.055], [-15.703, -0.256, 25.055], [-16.089, -4.143, 25.055], [-19.236, -1.922, 25.055], [-8.636, 3.076, 25.055], [-11.784, 5.298, 25.055]]}, "structure_relaxed_by_DFT": {"cell_angstrom": [[-6.294, 4.443, 0.0], [-10.986, -8.885, 0.0], [0.0, 0.0, 30.555]], "elements": ["B", "B", "B", "B", "B", "B", "B", "B", "B", "B", "Sc", "Sc", "Sc", "Sc", "Sc", "B", "B", "B", "B", "B", "B", "B", "B", "B", "B", "Sc", "Sc", "Sc", "Sc", "Sc", "B", "B", "B", "B", "B", "B", "B", "B", "B", "B", "Sc", "Sc", "Sc", "Sc", "Sc", "B", "B", "B", "B", "B", "B", "B", "B", "B", "B", "Sc", "Sc", "Sc", "Sc", "Sc", "B", "B", "B", "B", "B", "B", "B", "B", "B", "B", "Sc", "Sc", "Sc", "Sc", "Sc", "B", "B", "B", "B", "B", "B", "B", "B", "B", "B", "Sc", "Sc", "Sc", "Sc", "Sc", "Ca", "Ca", "Ca", "Ca", "Ca", "Ca", "Ca", "Ca", "Ca", "Ca", "Ca", "Ca", "Ca", "Ca", "Ca", "Ca", "Ca", "Ca", "Ca", "Ca", "Ca", "Ca", "Ca", "Ca", "Ca", "Ca", "Ca", "Ca", "Ca", "Ca", "Ca", "Ca"], "positions_angstrom": [[-9.087, -4.625, 13.267], [-10.623, -0.176, 13.267], [-5.941, -0.129, 13.28], [-1.246, -0.075, 13.139], [-13.805, -4.574, 13.144], [-11.28, -7.675, 13.145], [-12.905, -3.25, 13.146], [-8.132, -3.251, 13.283], [-9.665, 1.188, 13.263], [-4.971, 1.232, 13.263], [-11.473, -5.205, 12.662], [-6.776, -5.216, 12.678], [-8.321, -0.782, 12.709], [-3.634, -0.75, 12.678], [-5.215, 3.667, 12.656], [-10.195, -7.204, 11.905], [-11.79, -2.765, 11.912], [-7.088, -2.773, 11.938], [-8.657, 1.681, 11.925], [-3.947, 1.673, 11.917], [-9.169, -5.73, 11.917], [-10.753, -1.294, 11.928], [-6.034, -1.276, 11.937], [-7.62, 3.153, 11.907], [-13.887, -5.749, 11.9], [-14.179, -3.311, 11.161], [-9.438, -3.326, 11.219], [-4.723, -3.323, 11.226], [-6.303, 1.123, 11.215], [-1.609, 1.143, 11.161], [-8.102, -5.364, 10.494], [-9.68, -0.927, 10.505], [-4.972, -0.924, 10.499], [-6.547, 3.522, 10.481], [-12.815, -5.361, 10.479], [-16.5, -3.9, 10.479], [-11.781, -3.897, 10.482], [-7.065, -3.891, 10.499], [-8.642, 0.547, 10.504], [-3.933, 0.546, 10.492], [-10.466, -5.921, 9.775], [-12.048, -1.477, 9.781], [-7.334, -1.48, 9.788], [-2.622, -1.481, 9.781], [-4.199, 2.96, 9.775], [-15.457, -3.511, 9.064], [-10.742, -3.511, 9.064], [-6.027, -3.511, 9.064], [-7.607, 0.932, 9.064], [-2.892, 0.932, 9.064], [-8.118, -6.473, 9.064], [-9.697, -2.03, 9.064], [-4.982, -2.03, 9.064], [-6.562, 2.413, 9.064], [-12.833, -6.473, 9.064], [-13.082, -4.078, 8.363], [-8.367, -4.078, 8.363], [-9.946, 0.364, 8.363], [-5.231, 0.364, 8.363], [-0.516, 0.364, 8.363], [-11.78, -6.103, 7.606], [-13.36, -1.66, 7.606], [-8.645, -1.66, 7.606], [-3.93, -1.66, 7.606], [-5.509, 2.782, 7.606], [-10.738, -4.626, 7.607], [-6.024, -4.626, 7.607], [-7.603, -0.183, 7.607], [-2.888, -0.183, 7.607], [-15.453, -4.625, 7.607], [-9.423, -6.66, 6.86], [-11.003, -2.218, 6.86], [-6.288, -2.218, 6.86], [-7.867, 2.225, 6.86], [-3.152, 2.225, 6.86], [-14.334, -4.232, 6.289], [-9.619, -4.232, 6.289], [-11.198, 0.211, 6.289], [-6.483, 0.211, 6.289], [-1.768, 0.211, 6.289], [-13.356, -2.847, 6.289], [-8.641, -2.847, 6.289], [-3.926, -2.847, 6.289], [-5.505, 1.596, 6.289], [-11.776, -7.289, 6.289], [-11.995, -4.845, 5.5], [-7.28, -4.845, 5.5], [-8.86, -0.402, 5.5], [-4.145, -0.402, 5.5], [-5.724, 4.04, 5.5], [-15.57, 4.35, 15.756], [-12.064, 1.872, 14.419], [-17.116, 1.81, 14.479], [-14.506, 0.182, 15.787], [-15.312, -2.765, 14.492], [-19.823, -2.429, 14.472], [-7.442, 2.23, 14.473], [-11.442, 4.788, 15.798], [-13.84, 5.568, 18.786], [-10.748, 3.109, 18.78], [-11.455, -0.6, 18.606], [-14.434, 1.88, 18.799], [-14.833, -2.267, 18.734], [-17.844, -0.005, 18.258], [-18.341, -3.985, 18.088], [-21.386, -1.682, 18.541], [-6.407, 2.892, 21.844], [-9.554, 5.114, 21.844], [-9.941, 1.226, 21.844], [-13.088, 3.448, 21.844], [-13.474, -0.44, 21.844], [-16.621, 1.782, 21.844], [-17.007, -2.106, 21.844], [-20.154, 0.116, 21.844], [-15.315, 3.633, 25.047], [-12.167, 1.411, 25.047], [-18.848, 1.967, 25.047], [-15.701, -0.254, 25.047], [-16.087, -4.142, 25.047], [-19.234, -1.92, 25.047], [-8.634, 3.077, 25.047], [-11.781, 5.299, 25.047]]}, "work_of_adhesion_is_capped": "The calculated work to part is larger than the metal's own work of cohesion, so the work of adhesion is the latter. The work to part is the interface's, and a margin of under about 0.1 J/m² doesn't settle which would break first.", "notes_on_the_results": {"warnings": ["The first layer's atoms have moved sideways against one another by 1.0 Å in rms, so that layer has turned or rearranged under the rest of the film, and the results are for that structure. In PET-MAD this placing takes 2.46 J/m² to part, against a median of 2.45 for all 16."]}, "run_times": ["search of a film's placings with PET-MAD (122 atoms): 75 s on 16 vCPUs (Intel Xeon).", "r²SCAN+rVV10 relaxation of a slab, 6 runs (32 to 122 atoms): 24 to 1,005 s each on 16 vCPUs (AMD EPYC, Intel Xeon)."]}